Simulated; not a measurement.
{"formula": "La3Cu4Ga4", "space_group": "Immm", "property": "plasma frequency and Fermi velocity", "method": {"name": "r²SCAN", "program": "The DFT code and BoltzTraP2 26.3.1", "known_error": "In our tests on 28 metals, its plasma frequencies missed the measured ones by 13% in the median and were mostly too high, most of all in the magnets Fe and FeSn, at 1.7 and 2.6 times the measured."}, "notes": ["BoltzTraP2 interpolated the bands from 1149 irreducible k-points. The sums over the Fermi surface are at 300 K, without spin–orbit coupling. The plasma frequency is Drude's, unscreened. All electrons are taken to have one mean free path λ, which isn't calculated. Correlations that make electrons heavier are left out."], "caution": "The crystal's structure or ground state is in some doubt; see the notes after the results.", "values": {"plasma_frequency_eV": 3.81, "rms_fermi_velocity_1e5_m_per_s": 3.87, "resistivity_times_mean_free_path_1e-16_ohm_m2": 14.1, "lowest_plasma_frequency_eV": 2.87, "highest_plasma_frequency_eV": 4.3, "resistivity_times_mean_free_path_along_best_axis_1e-16_ohm_m2": 10.7, "resistivity_times_mean_free_path_along_worst_axis_1e-16_ohm_m2": 26.2}, "structure": {"cell": {"a": 4.17, "b": 4.248, "c": 25.59}, "sites": [["La", "2a", 0, 0, 0], ["La", "4j", 0.5, 0, 0.3494], ["Cu", "4i", 0, 0, 0.4511], ["Cu", "4j", 0.5, 0, 0.1967], ["Ga", "4i", 0, 0, 0.2502], ["Ga", "4j", 0.5, 0, 0.0994]], "relaxed_in": "r²SCAN", "starting_structure": "a calculated one from the Alexandria database"}, "ground_state": {"method": "r²SCAN", "program": "dft", "energy_above_hull_meV_per_atom": 50, "magnetic_order": "none"}, "notes_on_the_results": {"notes": ["The plasma frequency is 4.30 eV along a, 4.12 along b and 2.87 along c, with a root mean square of 3.81. On their own k-mesh, these sums have 0.77 states per eV and atom at the Fermi level.", "The resistivity times λ is 10.7 × 10⁻¹⁶ Ω m² along a, 12.4 along b and 26.2 along c, with a harmonic mean of 14.1.", "The remaining notes are on the crystal's structure and ground state.", "Another structure of this formula, one from Alexandria in space group Immm too but with its atoms arranged differently, lies 15 meV per atom below the crystal."]}, "run_times": {"this_property": ["r²SCAN single point with band energies, 7 runs (11 atoms, 200 k-points): from 13 s (bands at 75 k-points) to 44 s (bands at 320 k-points) on 16 vCPUs, summing to 3.4 min.", "BoltzTraP2, band interpolation and Boltzmann transport, 4 runs (11 atoms, 9 bands): from 3 s (75 irreducible k-points) to 10 s (1,149 irreducible k-points) on 4 vCPUs (Intel Xeon), summing to 22 s.", "Together these used 55 vCPU-minutes."]}}